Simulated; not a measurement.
{"formula": "YGa2Ge2", "space_group": "P-3m1", "property": "orbital make-up of the electronic states", "method": {"name": "r²SCAN, with Löwdin's projections of the states", "program": "our DFT code", "known_error": "In our tests on 61 crystals, our DFT code and VASP agreed within 0.05 eV on a centre and 1 point on a share nine times in ten, but another choice of orbitals often changes a share by 10 to 60% of itself, and typically moves a centre by 0.1 eV, or by 0.3 for an early metal's d and 0.7 for a metal's p."}, "notes": ["Our DFT code projects the states on free atoms' orbitals, made orthogonal by Löwdin's method, and our own script averages over energy, so counts and shares are approximate.", "A shell's centre is the mean energy of the middle 80% of its filled states, over all its element's atoms, and its marks are the means around their 10% and 90% points. Its count includes its share of the bonds, so a formally empty shell has one too.", "Energies are from the Fermi level, and states are counted down to −17 eV. A shell may have gaps between its marks, so its centre is a mean and needn't be a level. Weight in a distant band can pull a mark far out, and the centre too.", "Densities of states are of both spins, and are converged to about 5%, except beside narrow peaks and in dips. Those at the Fermi level are averaged over about 0.1 eV, so beside a steep edge they take in its tail.", "The rest of the states lies in shells that aren't named, such as most elements' outer s, or in no orbital, as between the atoms. Most metals' empty p shells aren't projected on, so their neighbours' counts and shares take in part of that weight.", "The d shell of Y is wide enough to take in part of the neighbours' states, so its weight in the filled states and at the Fermi level can be too high."], "structure": {"cell": {"a": 4.336, "c": 6.464}, "sites": [["Y", "1a", 0, 0, 0], ["Ga", "2d", "1/3", "2/3", 0.3434], ["Ge", "2d", "1/3", "2/3", 0.7361]], "relaxed_in": "r²SCAN", "starting_structure": "a calculated one from the Alexandria database"}, "values": {"filled_shells": {"Y 4d": {"electrons_per_atom": 2.0, "centre_eV": -2.93, "lower_mark_eV": -8.1, "upper_mark_eV": -0.6}, "Ga 4s": {"electrons_per_atom": 1.1, "centre_eV": -6.78, "lower_mark_eV": -11.2, "upper_mark_eV": -1.5}, "Ga 4p": {"electrons_per_atom": 1.9, "centre_eV": -4.61, "lower_mark_eV": -10.1, "upper_mark_eV": -1.3}, "Ge 4s": {"electrons_per_atom": 1.3, "centre_eV": -9.08, "lower_mark_eV": -11.4, "upper_mark_eV": -4.3}, "Ge 4p": {"electrons_per_atom": 3.0, "centre_eV": -3.39, "lower_mark_eV": -7.1, "upper_mark_eV": -1.1}}, "states_at_the_fermi_level_per_eV_per_atom": 0.25, "mean_states_per_eV_per_atom_in_ranges_from_the_fermi_level": {"−1.5 to 0 eV": 0.31, "−0.3 to 0 eV": 0.27, "0 to 0.3 eV": 0.27, "0 to 1.5 eV": 0.38}, "shares_at_the_fermi_level_percent": {"Y 4d": 31, "Ga 4p": 22, "Ge 4p": 20, "Ga 4s": 19, "Ge 4s": 4, "the rest": 4}, "states_at_the_fermi_level_per_eV_per_atom_of_its_element": {"Y 4d": 0.38, "Ga 4s": 0.12, "Ga 4p": 0.13, "Ge 4s": 0.027, "Ge 4p": 0.12}}, "ground_state": {"method": "r²SCAN", "program": "our DFT code", "energy_above_hull_meV_per_atom": 52, "magnetic_order": "none"}, "notes_on_the_results": {"notes": ["Within 1.5 eV of the Fermi level the density of states, per eV and atom and averaged over about 0.1 eV, is highest (0.57) at +1.15 eV. Within 1.5 eV of the Fermi level it is lowest (0.25) at the Fermi level."]}, "run_times": {"this_property": ["Our DFT code, r²SCAN single point with density of states (5 atoms, 600 k-points, 3,240-point k-mesh for the density of states): 26 s on 4 vCPUs (AMD EPYC)."]}}